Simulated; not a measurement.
{"formula": "Sr4LaFe4CrO15", "space_group": "Cm", "property": "relaxed structure and formation energy", "method": {"name": "r²SCAN+U (U = 2.5 eV on Fe and 1 eV on Cr)", "program": "dft", "known_error": "On oxides and halides with a U in our tests, it missed measured formation enthalpies by 0.03 eV per atom and volumes by 1% on average. Its competing phases and elements may have used one too. Put on one zero, their energies agreed within 0.13 meV per atom in nine of ten, but about one magnetic run in fifty ended in another state."}, "notes": ["A learned potential took the relaxation's first steps, and DFT finished it. No distortion of lower symmetry was looked for, except any that an order of spins or orbitals brings, so the crystal may be unstable against one.", "The hull is built from a list of measured and predicted phases of these elements, in the same method. Most of those were relaxed by a learned potential and then loosely by DFT, which in a few left the potential's cell as it was.", "The energies of the metals with a U, and of O₂, F₂ and Cl₂, each have a shift that is fitted to measured formation enthalpies.", "A label such as Sr1 counts that element's sites, in the structure's order.", "The formation energy is relative to fcc Sr (ferromagnetic in r²SCAN, unlike the real metal; the moments lower that metal by about 8 meV per Sr atom), double hcp La, Fe's fitted energy, Cr's fitted energy and O₂'s fitted energy.", "In our tests on oxides, the gap in r²SCAN with a U missed measured ones by 0.5 eV on average, and was about as often too wide as too narrow.", "r²SCAN+U can choose the wrong magnetic order, or give one to a crystal that really has none."], "caution": "Some of these results are doubtful; see the notes after them.", "values": {"formation_energy_eV_per_atom": -2.441, "energy_above_hull_meV_per_atom": 44, "band_gap_eV": 0.64, "density_g_per_cm3": 5.72, "volume_Å3_per_atom": 11.68, "magnetic_order": "antiferromagnetic", "kind_of_order_is_decided_in_this_method": true, "net_moment_μB_per_formula_unit": 0.0, "dimensions_of_bonding": 3, "is_polar": true, "nearest_neighbours_Å": {"Cr–O": 1.67, "Fe–O": 1.84, "La–O": 2.63, "Sr–O": 2.63}, "neighbours": {"Sr1, Sr2, Sr3 and Sr4": "12 O at 2.63 to 2.93 Å [SrO₁₂ cuboctahedron]", "La": "12 O at 2.63 to 2.76 Å [LaO₁₂ cuboctahedron]", "Fe1, Fe3 and Fe4": "6 O at 1.90 to 2.14 Å [FeO₆ octahedron, uneven bonds, angles 85 to 97°]", "Fe2": "6 O at 1.84 to 1.91 Å [FeO₆ octahedron]", "Cr": "6 O (5 at 1.67 to 1.86 and 1 at 2.30 Å) [CrO₆ octahedron, uneven bonds, angles 80 to 99°]", "O1 and O6": "2 Fe at 1.90 to 1.98 Å (176° apart) and 4 Sr at 2.68 to 2.82 Å", "O2": "1 Fe at 1.84 Å, 1 Cr at 2.30 Å (Fe–O–Cr 179°), 2 Sr at 2.68 and 2.69 Å and 2 La at 2.73 Å", "O3": "1 Cr at 1.67 Å, 1 Fe at 2.14 Å (Cr–O–Fe 176°) and 4 Sr (2 at 2.73, 1 at 2.76 and 1 at 2.89 Å)", "O4, O5, O7 and O8": "2 Fe at 1.89 to 1.99 Å (173 to 179° apart), 1 La at 2.63 to 2.76 Å and 3 Sr at 2.66 to 2.80 Å", "O9 and O10": "1 Cr at 1.85 to 1.86 Å, 1 Fe at 2.02 to 2.07 Å (Cr–O–Fe 166 to 170°), 1 La at 2.63 to 2.69 Å and 3 Sr at 2.63 to 2.93 Å"}, "shortest_distances_of_other_pairs_Å": {"Sr–Fe": 3.24, "Sr–Cr": 3.28, "La–Fe": 3.34, "La–Cr": 3.47, "Sr–La": 3.8, "Fe–Cr": 3.81, "Fe–Fe": 3.81, "Sr–Sr": 3.82}, "lowest_mixture_of_other_formulas": [{"formula": "Sr4Fe4O11", "space_group": "Cmmm", "share_of_atoms": 0.38, "formation_energy_eV_per_atom": -2.33, "structure_is_from": "the Materials Project"}, {"formula": "SrCrO4", "space_group": "P2_1/c", "share_of_atoms": 0.24, "formation_energy_eV_per_atom": -2.479, "structure_is_from": "the Materials Project"}, {"formula": "LaFeO3", "space_group": "Pnma", "share_of_atoms": 0.2, "formation_energy_eV_per_atom": -2.848, "structure_is_from": "the Materials Project"}, {"formula": "Sr2Fe2O5", "space_group": "Ima2", "share_of_atoms": 0.18, "formation_energy_eV_per_atom": -2.415}], "energy_above_that_mixture_meV_per_atom": 44}, "structure": {"cell": {"a": 16.585, "b": 5.449, "c": 6.728, "beta": 106.21}, "sites": [["Sr", "2a", 0, 0, 0], ["Sr", "2a", 0.1975, 0, 0.8058], ["Sr", "2a", 0.394, 0, 0.5891], ["Sr", "2a", 0.6001, 0, 0.4133], ["La", "2a", 0.7965, 0, 0.2042], ["Fe", "2a", -0.0029, 0, 0.5104], ["Fe", "2a", 0.1938, 0, 0.3029], ["Fe", "2a", 0.6001, 0, 0.8945], ["Fe", "2a", 0.7972, 0, 0.7045], ["Cr", "2a", 0.4066, 0, 0.094], ["O", "2a", 0.0943, 0, 0.3943], ["O", "2a", 0.2876, 0, 0.2069], ["O", "2a", 0.4938, 0, 0.016], ["O", "2a", 0.7022, 0, 0.8186], ["O", "2a", 0.8927, 0, 0.5993], ["O", "4b", 0.045, 0.2523, 0.7066], ["O", "4b", 0.1461, 0.25, 0.1122], ["O", "4b", 0.2432, 0.2477, 0.4983], ["O", "4b", 0.346, 0.2404, 0.9189], ["O", "4b", 0.4358, 0.2421, 0.2948]], "relaxed_in": "r²SCAN+U (U = 2.5 eV on Fe and 1 eV on Cr)", "before_relaxation": {"source": "a calculated one from the Materials Project", "space_group": "Cm", "cell": {"a": 16.547, "b": 5.53, "c": 6.779, "beta": 105.59}, "sites": [["Sr", "2a", 0, 0, 0], ["Sr", "2a", 0.1995, 0, 0.7979], ["Sr", "2a", 0.3998, 0, 0.5979], ["Sr", "2a", 0.5997, 0, 0.3995], ["La", "2a", 0.8006, 0, 0.1982], ["Fe", "2a", 0.0002, 0, 0.4993], ["Fe", "2a", 0.1993, 0, 0.2984], ["Fe", "2a", 0.5992, 0, 0.8979], ["Fe", "2a", 0.8002, 0, 0.6997], ["Cr", "2a", 0.4007, 0, 0.098], ["O", "2a", 0.0994, 0, 0.3975], ["O", "2a", 0.3016, 0, 0.1973], ["O", "2a", 0.4979, 0, 0.0037], ["O", "2a", 0.7016, 0, 0.8043], ["O", "2a", 0.897, 0, 0.5918], ["O", "4b", 0.0497, 0.2502, 0.7003], ["O", "4b", 0.1529, 0.2546, 0.1008], ["O", "4b", 0.2503, 0.2535, 0.4912], ["O", "4b", 0.3485, 0.2515, 0.9057], ["O", "4b", 0.4457, 0.2531, 0.2967]]}}, "notes_on_the_results": {"notes": ["Through its 12 O, each Sr shares faces with 4 to 5 Sr, 1 to 2 La, 6 to 7 Fe and 1 to 2 Cr, and corners with 9 to 10 Sr and 2 to 3 La. Through its 12 O, La shares faces with 6 Sr, 6 Fe and 2 Cr, and corners with 10 Sr and 2 La. Through its 6 O, each Fe shares faces with 6 to 7 Sr and 1 to 2 La, and corners with 4 to 5 Fe (Fe–O–Fe 173 to 179°) and 1 to 2 Cr. Through its 6 O, Cr shares faces with 6 Sr and 2 La, and corners with 6 Fe.", "No other structure of this formula was found to lie lower.", "Occupations of the d shells' natural orbitals, out of 1 for each spin, with U = 1 eV on Cr and 2.5 eV on Fe: Fe1, majority 1.00 × 3, 0.97, 0.96 and minority 0.28, 0.27, 0.12 × 3; Fe2, majority 1.00 × 3, 0.80, 0.77 and minority 0.37, 0.34, 0.19 × 3; Fe3, majority 1.00 × 2, 0.99, 0.97, 0.93 and minority 0.29, 0.26, 0.13 × 3; Fe4, majority 1.00 × 3, 0.95 × 2 and minority 0.30, 0.23, 0.13 × 2, 0.12. Other sites are left out.", "The electrons with a U may settle in several states, and this is the lowest that a search found in this cell.", "Whether the band gap is direct is left open, since the calculated cell, of 50 atoms, is nearly 10 copies of a smaller one, whose bands it folds together."]}, "run_times": {"relaxation_and_ground_state": ["The learned potential PET-OMat, first guess at the structure, which DFT may not use (25 atoms): 9 s on 4 vCPUs (AMD EPYC).", "r²SCAN+U single point, 80 runs (spin-polarised): from 19 s (25 atoms, 36 k-points) to 5.5 min (100 atoms, 32 k-points, light settings) on 16 vCPUs (AMD EPYC), summing to 73 min.", "r²SCAN+U single point (25 atoms, 36 k-points, spin-polarised): 71 s on 4 vCPUs (AMD EPYC).", "r²SCAN+U search for the lowest filling of the orbitals (25 atoms, 9 k-points, spin-polarised, light settings): 4.2 min on 4 vCPUs (AMD EPYC).", "r²SCAN+U search for the lowest filling of the orbitals (50 atoms, 9 k-points, spin-polarised, light settings): 25 s on 16 vCPUs (AMD EPYC).", "r²SCAN+U relaxation, 8 runs (spin-polarised): from 81 s (25 atoms, 72 k-points, 8 steps) to 5.3 min (50 atoms, 80 k-points, 9 steps) on 16 vCPUs (AMD EPYC), summing to 24 min.", "r²SCAN+U single point (25 atoms, 100 k-points, light settings): 35 s on 16 vCPUs (AMD EPYC).", "r²SCAN+U single point with band energies, 3 runs (50 atoms, 81 k-points, spin-polarised): from 93 s (bands at 15 k-points) to 3.8 min (bands at 88 k-points) on 16 vCPUs (AMD EPYC), summing to 9.1 min.", "Together these used 29 vCPU-hours."]}}